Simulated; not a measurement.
{"formula": "YCrW2O8", "space_group": "P2/c", "property": "band gap", "method": {"name": "HSE06, without phonons or spin–orbit coupling", "program": "dft", "known_error": "In our tests on 44 magnetic insulators of 3d metals, HSE06 missed the measured gap, mostly an edge of absorption, by 0.7 eV on average, and was usually too wide."}, "notes": ["The least direct gap is taken within one spin.", "HSE06's band edges were sought on its k-mesh, at points where the ground state's bands lie at or near their edges, and where its own levels pointed to a narrower gap. So a place that symmetry doesn't fix is usually taken from those bands, and is only rough.", "Spin–orbit coupling, which is left out, may change this gap.", "An atomic sphere holds only a third to three quarters of a 4d or 5d ion's spin.", "Coordinates of k are in the reciprocal axes of the conventional cell.", "The remaining notes are on the crystal's structure and ground state.", "The gap in r²SCAN+U may be too narrow, but a U on Mo or W can also open a gap in a crystal that is really a metal.", "The magnetic orders were compared without spin–orbit coupling, which is strong on W, and can change which is lowest.", "r²SCAN+U can choose the wrong magnetic order, or give one to a crystal that really has none."], "caution": "Some of these results are doubtful; see the notes after them.", "structure": {"cell": {"a": 5.201, "b": 5.598, "c": 10.793, "beta": 116.23}, "sites": [["Y", "2e", 0, 0.1704, 0.25], ["Cr", "2f", 0.5, 0.8261, 0.25], ["W", "4g", 0.2441, 0.3333, 0.9965], ["O", "4g", 0.1765, 0.3992, 0.616], ["O", "4g", 0.2555, 0.1082, 0.1252], ["O", "4g", 0.2773, 0.1474, 0.8565], ["O", "4g", 0.3288, 0.3802, 0.4083]], "relaxed_in": "r²SCAN+U (U = 1 eV on Cr and 3 eV on W)", "starting_structure": "a calculated one from the Materials Project"}, "values": {"band_gap_eV": 0.77, "gap_type": "indirect", "valence_top_at": "near k = (0.17, 0.5, −0.3)", "conduction_bottom_at": "near k = (0.22, 0, −0.61)", "least_direct_gap_eV": 0.89, "least_direct_gap_at": "near k = (0.22, 0, −0.61)", "band_gap_with_spin_orbit_eV": null, "sizes_of_the_largest_moments_within_atomic_spheres_μB": {"Cr": 2.59, "W": 0.39}}, "ground_state": {"method": "r²SCAN+U", "program": "dft", "energy_above_hull_meV_per_atom": 82, "band_gap_eV": 0.71, "band_gap_with_spin_orbit_eV": 0.73, "magnetic_order": "ferromagnetic"}, "notes_on_the_results": {"notes": ["Both edges belong to the majority spin.", "HSE06 can hold up moments and open a false gap in a compound of a 4d or 5d metal that is really a metal, as many ruthenates and molybdates are.", "HSE06 with spin–orbit coupling isn't set up here for magnets. The change that the coupling makes in r²SCAN+U would leave a gap of 0.79 eV, but what it does to this partly filled shell there needn't hold in HSE06.", "The remaining notes are on the crystal's structure and ground state.", "A U works against bonds between atoms of Mo or W, and favours moments in their place. In this crystal, atoms of Mo or W have moments, and their polyhedra share edges or faces. Not all such neighbours really bond. But if these do, their moments, their couplings and the gap may be false, and a form with shorter bonds may be more stable. An oxide may also seem much more stable than it is: of 36 with such moments, the U lowered the energy above the hull in 28, and by over 100 meV per atom in 11."]}, "run_times": {"this_property": ["HSE06 single point with band energies, 2 runs (24 atoms, 24 k-points, bands at 9 k-points, spin-polarised): 67 to 81 s each on 16 vCPUs (AMD EPYC).", "PBEsol+U single point, 2 runs (24 atoms, 12 k-points, spin-polarised): 11 to 12 s each on 4 vCPUs (AMD EPYC).", "PBEsol+U search for the lowest filling of the orbitals (24 atoms, 12 k-points, spin-polarised, light settings): 1.9 min on 4 vCPUs (AMD EPYC).", "Together these used 49 vCPU-minutes."]}}